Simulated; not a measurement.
{"formula": "ScHBr2", "space_group": "R3m", "property": "band gap", "method": {"name": "HSE06, without phonons or spin–orbit coupling, but for the values that name the coupling", "program": "dft", "known_error": "In our tests on 150 semiconductors to which it gave 1 to 4 eV, HSE06 missed the measured gap by 0.3 eV on average, and was up to about 1 eV too narrow in ionic ones."}, "notes": ["HSE06's band edges were sought on its k-mesh, at points where the ground state's bands lie at or near their edges, and where its own levels pointed to a narrower gap. So a place that symmetry doesn't fix is usually taken from those bands, and is only rough.", "Coordinates of k are in the reciprocal axes of the conventional cell."], "structure": {"cell": {"a": 3.586, "c": 20.755}, "sites": [["Sc", "3a", 0, 0, 0], ["H", "3a", 0, 0, 0.3333], ["Br", "3a", 0, 0, 0.5781], ["Br", "3a", 0, 0, 0.7551]], "relaxed_in": "r²SCAN+rVV10", "starting_structure": "a calculated one from the Alexandria database"}, "values": {"band_gap_eV": 3.53, "gap_type": "indirect", "valence_top_at": "zone-boundary point k = (0, 0, 1.5)", "conduction_bottom_at": "near k = (0.12, 0.12, 0)", "least_direct_gap_eV": 3.71, "least_direct_gap_at": "zone-boundary point k = (0, 0, 1.5)", "band_gap_with_spin_orbit_eV": 3.5}, "ground_state": {"method": "r²SCAN+rVV10", "program": "dft", "energy_above_hull_meV_per_atom": 0, "band_gap_eV": 2.85, "magnetic_order": "none"}, "notes_on_the_results": {"notes": ["The gap with spin–orbit coupling is HSE06's, less the 0.03 eV that the coupling takes from the gap in r²SCAN on this structure."]}, "run_times": {"this_property": ["HSE06 single point with band energies (4 atoms, 196 k-points, bands at 1 k-point): 12 s on 16 vCPUs (Intel Xeon).", "r²SCAN single point, 2 runs (4 atoms): 14 s (196 k-points) and 18 s (578 k-points) on 4 vCPUs (Intel Xeon).", "r²SCAN single point with band energies, 2 runs (4 atoms, 196 k-points): 11 s (bands at 95 k-points) and 14 s (bands at 14 k-points) on 4 vCPUs (Intel Xeon).", "r²SCAN+SOC single point with band energies (4 atoms, 196 k-points, with a search for the band edges over many further k-points): 15 s on 16 vCPUs (Intel Xeon).", "Together these used 11 vCPU-minutes.", "Of these, the runs added for a study of the band edges with spin–orbit coupling (methods run: r²SCAN, r²SCAN+SOC) used 7.8 vCPU-minutes.", "A calculation may also rest on runs that weren't added for it."]}}